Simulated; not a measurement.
{"material": "R32 Ni₃S₂(10-11) on Fm-3m DyH₂(110)", "family": "joints between two conductors", "design": {"substrate": "DyH2", "film": "Ni3S2", "fit": 1}, "method": "One abrupt interface between two stoichiometric slabs in vacuum, at 0 K, with the film strained to the substrate. Each crystal was relaxed beforehand in r²SCAN+rVV10 in VASP. The learned potential PET-MAD ranked its faces and endings, and with D3 chose the arrangement, and but for a ferromagnet set the film's thinning and inner displacements and each slab's far face, which DFT holds as they are. r²SCAN+rVV10 in our DFT code (PAW, 480 eV, dipole correction) relaxed up to 6 Å on each side of the interface, and the same atoms of each slab alone, for up to three pairs of endings. The values are those of the pair with the highest work of separation less what its two cuts cost in the potential.", "check_against_measurements": {"summary": "The works were compared with published values for 30 pairs. The 6 pairs of solid elements, whose values rest on estimated surface energies, were 0.27 J/m² off (root mean square), but the 24 of a metal on a carbide, nitride or boride, mostly measured as liquid drops and then raised by 28% (the median by which the solid metals' calculated surface energies exceed their liquids' measured surface tensions), were 1.3 J/m² too high on average, and their differences hardly beat predicting none (1.15 against 1.26 J/m²). The work functions of 41 faces, nearly all of elements, were 0.31 eV off, and 0.11 eV too low on average. Works between other compounds, and the distance, are unchecked. About a fifth of the library was added after this comparison: most of its magnets, ordered alloys and semimetals, every crystal of over 24 atoms, and those with Pr, Nd or a noble gas.", "properties": {"work of separation": {"bar": "missed, with an error in a change of 1.18 J/m², against a bar of 0.45 and 1.44 for predicting no change", "least_change_taken_as_resolved": "1.45 J/m²"}, "contact potential": {"bar": "missed, with an error in a change of 0.41 eV, against a bar of 0.30 and 0.82 for predicting no change", "least_change_taken_as_resolved": "0.45 eV"}}}, "known_limit": "Where our DFT code holds a lanthanide's 4f shell in the core, it uses pslibrary's PAW files with an added f projector. That projector was set by agreement with VASP, so a repeat in VASP isn't wholly independent.", "warnings": ["The 4f electrons of Dy are held in the core, as for a trivalent atom.", "Nothing tests whether the two crystals would react, or whether this interface could be grown. Other faces, endings or oxygen contents can give very different values."], "substrate": {"formula": "DyH2", "space_group": "Fm-3m", "lattice_lengths_A": [5.168, 5.168, 5.168], "face": "(110)", "cells_in_the_ending": 1, "outer_planes_before_relaxing": "DyH₂, DyH₂ at 1.8 Å", "bare_work_function_eV": 1.79}, "film": {"formula": "Ni3S2", "space_group": "R32", "lattice_lengths_A": [5.659, 5.659, 7.032], "face": "(10-11)", "cells_in_the_ending": 1, "outer_planes_before_relaxing": "NiS, Ni at 1.0 Å, NiS at 2.0 Å", "bare_work_function_eV": 4.74}, "fit": "6 cells of Ni₃S₂(10-11) on 5 of DyH₂(110), with [11-2-3] along [1-11], in 94.4 Å² and 195 atoms; the film is strained by +1.2% and −3.9% in the plane and +1.7% along its normal", "values": {"work_of_separation_J_per_m2": 1.72, "shortest_distance_across_A": 1.66, "contact_potential_eV": 2.95}, "standard_errors": {}, "definitions": {"work_of_separation_J_per_m2": "The energy to part the interface into two relaxed slabs, with the film still strained.", "shortest_distance_across_A": "The shortest distance between an atom of the substrate and one of the film.", "contact_potential_eV": "The film's work function less the substrate's, on the bare faces that join."}, "search": ["the learned potential PET-MAD, with D3's dispersion, relaxed 32 placings, and has a work of separation of 2.03 J/m² for this one", "DyH₂ ends, before relaxing and in one cell of its face, in DyH₂, DyH₂ at 1.8 Å", "Ni₃S₂ ends, before relaxing and in one cell of its face, in NiS, Ni at 1.0 Å, NiS at 2.0 Å", "the potential has no spin, and was given Y in place of Dy"], "other_endings": [], "bonding": "shortest distance across 1.66 Å (Ni–H, the film's atom first); contacts within 1.17 times their covalent radii and 0.7 Å of both atoms' shortest: Ni–H 1.1 per nm² at 1.66 Å, S–Dy 9.5 per nm² at 2.57–3.38 Å, Ni–Dy 8.5 per nm² at 2.75–3.26 Å", "structure": {"cell_A": [[-7.309, 5.168, 0.0], [-3.654, -10.336, 0.0], [0.0, 0.0, 38.4]], "symbols": "Dy H H Dy H H Dy H H Dy H H Dy H H Dy H H Dy H H Dy H H Dy H H Dy H H Dy H H Dy H H Dy H H Dy H H Dy H H Dy H H Dy H H Dy H H Dy H H Dy H H Dy H H Dy H H Dy H H Dy H H Dy H H Dy H H Dy H H Dy H H Dy H H Dy H H Dy H H Dy H H Dy H H Dy H H Dy H H Ni S Ni S Ni Ni S Ni S Ni Ni S Ni S Ni Ni S Ni S Ni Ni S Ni S Ni Ni S Ni S Ni Ni S Ni S Ni Ni S Ni S Ni Ni S Ni S Ni Ni S Ni S Ni Ni S Ni S Ni Ni S Ni S Ni Ni S Ni S Ni Ni S Ni S Ni Ni S Ni S Ni Ni S Ni S Ni Ni S Ni S Ni Ni S Ni S Ni", "substrate_atoms": 105, "positions_from_the_learned_potential_A": [[-7.3, -5.17, 7.66], [-5.47, -3.93, 7.35], [-5.47, -1.23, 7.35], [-5.48, -2.58, 9.27], [-7.31, -1.3, 9.33], [-7.3, -3.86, 9.33], [-7.31, -5.17, 11.17], [-5.48, -3.85, 11.16], [-5.48, -1.31, 11.16], [-5.48, -2.58, 13.0], [-7.31, -1.29, 13.0], [-7.31, -3.88, 13.0], [-7.31, -5.16, 14.82], [-5.48, -3.87, 14.88], [-5.48, -1.3, 14.88], [-5.48, -2.58, 16.78], [-7.31, -1.27, 16.75], [-7.28, -3.91, 16.73], [-7.27, -5.16, 18.65], [-5.39, -4.03, 18.35], [-5.44, -1.08, 18.29], [-7.3, -0.0, 7.66], [-5.47, 1.23, 7.35], [-9.13, -6.4, 7.35], [-5.48, 2.58, 9.27], [-7.31, 3.87, 9.33], [-7.3, 1.3, 9.33], [-7.31, -0.0, 11.17], [-5.48, 1.31, 11.16], [-5.48, 3.86, 11.16], [-5.48, 2.58, 13.0], [-7.31, 3.88, 13.0], [-7.31, 1.29, 13.0], [-7.31, -0.01, 14.84], [-5.49, 1.27, 14.84], [-9.14, -6.44, 14.82], [-5.48, 2.59, 16.65], [-7.32, 3.84, 16.61], [-7.32, 1.28, 16.69], [-7.31, -0.01, 18.73], [-5.53, 1.11, 18.12], [-9.12, -6.37, 18.33], [-3.64, -5.17, 7.66], [-1.82, -3.93, 7.35], [-1.82, -1.23, 7.35], [-1.82, -2.58, 9.27], [-3.65, -1.3, 9.33], [-3.65, -3.86, 9.33], [-3.65, -5.17, 11.17], [-1.83, -3.85, 11.16], [-1.83, -1.31, 11.16], [-1.83, -2.58, 13.0], [-3.65, -1.29, 13.0], [-3.65, -3.88, 13.0], [-3.65, -5.17, 14.83], [-1.83, -3.89, 14.85], [-1.84, -1.29, 14.84], [-1.86, -2.59, 16.7], [-3.67, -1.25, 16.72], [-3.68, -3.92, 16.72], [-3.65, -5.26, 18.65], [-1.83, -4.06, 18.22], [-1.88, -1.16, 18.32], [-3.64, -0.0, 7.66], [-1.82, 1.23, 7.35], [-5.47, -6.4, 7.35], [-5.48, -7.75, 9.27], [-7.31, -6.47, 9.33], [-3.65, 1.3, 9.33], [-3.65, -0.0, 11.17], [-5.48, -9.02, 11.16], [-5.48, -6.48, 11.16], [-5.48, -7.75, 13.0], [-7.31, -6.46, 13.0], [-3.65, 1.29, 13.0], [-3.65, -0.0, 14.83], [-5.49, -9.04, 14.83], [-5.48, -6.45, 14.85], [-5.48, -7.74, 16.67], [-7.33, -6.45, 16.68], [-3.62, 1.31, 16.68], [-3.68, 0.12, 18.62], [-5.45, -8.89, 18.78], [-5.49, -6.16, 17.99], [-10.95, -5.17, 7.66], [-9.13, -3.93, 7.35], [-9.13, -1.23, 7.35], [-9.13, -2.58, 9.27], [-3.65, -6.47, 9.33], [-3.65, -9.03, 9.33], [-10.96, -5.17, 11.17], [-9.14, -3.85, 11.16], [-9.14, -1.31, 11.16], [-9.14, -2.58, 13.0], [-3.65, -6.46, 13.0], [-3.65, -9.04, 13.0], [-3.66, -10.33, 14.79], [-9.13, -3.87, 14.86], [-9.13, -1.29, 14.87], [-9.11, -2.59, 16.72], [-3.62, -6.47, 16.69], [-3.67, -9.02, 16.62], [-0.02, -0.03, 18.39], [-9.16, -4.03, 18.3], [-9.13, -1.19, 18.32], [-7.79, -2.2, 30.88], [-6.31, -0.62, 31.05], [-7.33, 1.05, 30.01], [-1.87, -4.9, 28.96], [-5.55, -0.19, 28.91], [-7.78, -2.35, 26.93], [-6.38, -0.64, 26.92], [-7.34, 1.04, 25.9], [-1.84, -4.91, 24.92], [-5.49, -0.19, 24.87], [-7.7, -2.42, 22.93], [-6.36, -0.69, 22.88], [-7.29, 1.06, 21.81], [-1.81, -4.87, 20.83], [-8.95, -1.9, 20.86], [-5.96, 2.97, 30.88], [-8.14, -5.79, 31.05], [-9.15, -4.11, 30.01], [-3.69, -10.07, 28.96], [-7.38, -5.36, 28.91], [-5.95, 2.82, 26.93], [-8.21, -5.81, 26.92], [-9.16, -4.13, 25.9], [-3.7, -10.05, 24.87], [-7.3, -5.37, 24.86], [-5.81, 2.8, 22.85], [-8.09, -5.79, 22.83], [-9.2, -4.13, 21.96], [-3.62, -10.05, 20.94], [-7.22, 3.31, 20.87], [-4.13, -9.09, 30.88], [-9.96, -2.34, 31.05], [-3.67, -5.84, 30.01], [-5.52, -6.63, 28.96], [-9.2, -1.91, 28.91], [-4.12, -9.24, 26.93], [-2.73, -7.53, 26.92], [-3.68, -5.85, 25.9], [-5.49, -6.65, 24.91], [-9.15, -1.91, 24.88], [-4.19, -9.1, 22.83], [-2.65, -7.48, 22.84], [-3.61, -5.85, 21.75], [-5.52, -6.39, 20.67], [-5.27, -8.62, 20.42], [-5.96, -5.64, 30.88], [-4.48, -4.07, 31.05], [-5.5, -2.39, 30.01], [-7.35, -3.18, 28.96], [-3.72, -3.64, 28.91], [-5.95, -5.79, 26.93], [-4.55, -4.08, 26.92], [-5.51, -2.4, 25.9], [-7.32, -3.2, 24.92], [-3.66, -3.63, 24.88], [-5.83, -5.83, 22.89], [-4.52, -4.08, 22.87], [-5.55, -2.46, 21.72], [-7.12, -2.71, 20.03], [-6.99, -4.5, 21.31], [-2.3, -3.92, 30.88], [-8.14, 2.83, 31.05], [-1.85, -0.67, 30.01], [-3.69, -1.46, 28.96], [-7.38, 3.26, 28.91], [-2.29, -4.07, 26.93], [-0.9, -2.36, 26.92], [-1.86, -0.68, 25.9], [-3.66, -1.46, 24.9], [-7.3, 3.27, 24.84], [-2.2, -4.07, 22.95], [-0.85, -2.33, 22.83], [-1.86, -0.57, 21.69], [-3.67, -1.45, 20.78], [-3.54, -3.55, 20.95], [-4.13, -0.47, 30.88], [-2.65, 1.1, 31.05], [-7.33, -7.56, 30.01], [-5.52, 1.99, 28.96], [-5.55, -8.8, 28.91], [-4.12, -0.62, 26.93], [-2.73, 1.09, 26.92], [-7.34, -7.57, 25.9], [-5.49, 1.99, 24.88], [-5.52, -8.81, 24.86], [-4.05, -0.66, 22.9], [-2.74, 1.15, 22.79], [-7.26, -7.49, 21.59], [-5.48, 2.03, 20.72], [-5.4, -0.1, 20.93]], "relaxed_positions_A": [[-7.3, -5.17, 7.66], [-5.47, -3.93, 7.35], [-5.47, -1.23, 7.35], [-5.48, -2.58, 9.27], [-7.31, -1.3, 9.33], [-7.3, -3.86, 9.33], [-7.31, -5.17, 11.17], [-5.48, -3.85, 11.16], [-5.48, -1.31, 11.16], [-5.48, -2.58, 13.0], [-7.31, -1.29, 13.0], [-7.31, -3.88, 13.0], [-7.32, -5.16, 14.82], [-5.48, -3.89, 14.87], [-5.46, -1.29, 14.88], [-5.47, -2.6, 16.73], [-7.29, -1.28, 16.72], [-7.26, -3.93, 16.72], [-7.25, -5.17, 18.65], [-5.38, -4.03, 18.34], [-5.42, -1.1, 18.25], [-7.3, -0.0, 7.66], [-5.47, 1.23, 7.35], [-9.13, -6.4, 7.35], [-5.48, 2.58, 9.27], [-7.31, 3.87, 9.33], [-7.3, 1.3, 9.33], [-7.31, -0.0, 11.17], [-5.48, 1.31, 11.16], [-5.48, 3.86, 11.16], [-5.48, 2.58, 13.0], [-7.31, 3.88, 13.0], [-7.31, 1.29, 13.0], [-7.3, -0.02, 14.82], [-5.47, 1.25, 14.83], [-9.14, -6.44, 14.8], [-5.48, 2.59, 16.62], [-7.31, 3.83, 16.6], [-7.31, 1.26, 16.68], [-7.29, -0.05, 18.75], [-5.5, 1.12, 18.13], [-9.08, -6.37, 18.3], [-3.64, -5.17, 7.66], [-1.82, -3.93, 7.35], [-1.82, -1.23, 7.35], [-1.82, -2.58, 9.27], [-3.65, -1.3, 9.33], [-3.65, -3.86, 9.33], [-3.65, -5.17, 11.17], [-1.83, -3.85, 11.16], [-1.83, -1.31, 11.16], [-1.83, -2.58, 13.0], [-3.65, -1.29, 13.0], [-3.65, -3.88, 13.0], [-3.64, -5.17, 14.8], [-1.82, -3.91, 14.84], [-1.82, -1.3, 14.82], [-1.83, -2.59, 16.67], [-3.65, -1.26, 16.71], [-3.66, -3.93, 16.71], [-3.64, -5.32, 18.67], [-1.82, -4.1, 18.17], [-1.85, -1.2, 18.33], [-3.64, -0.0, 7.66], [-1.82, 1.23, 7.35], [-5.47, -6.4, 7.35], [-5.48, -7.75, 9.27], [-7.31, -6.47, 9.33], [-3.65, 1.3, 9.33], [-3.65, -0.0, 11.17], [-5.48, -9.02, 11.16], [-5.48, -6.48, 11.16], [-5.48, -7.75, 13.0], [-7.31, -6.46, 13.0], [-3.65, 1.29, 13.0], [-3.62, -0.01, 14.83], [-5.48, -9.05, 14.8], [-5.48, -6.44, 14.84], [-5.46, -7.75, 16.61], [-7.31, -6.47, 16.66], [-3.63, 1.33, 16.66], [-3.64, 0.1, 18.59], [-5.43, -8.9, 18.66], [-5.47, -6.19, 17.98], [-10.95, -5.17, 7.66], [-9.13, -3.93, 7.35], [-9.13, -1.23, 7.35], [-9.13, -2.58, 9.27], [-3.65, -6.47, 9.33], [-3.65, -9.03, 9.33], [-10.96, -5.17, 11.17], [-9.14, -3.85, 11.16], [-9.14, -1.31, 11.16], [-9.14, -2.58, 13.0], [-3.65, -6.46, 13.0], [-3.65, -9.04, 13.0], [-3.66, -10.34, 14.8], [-9.13, -3.89, 14.82], [-9.12, -1.28, 14.84], [-9.1, -2.61, 16.66], [-3.6, -6.48, 16.66], [-3.65, -9.02, 16.61], [0.02, -0.02, 18.35], [-9.12, -4.02, 18.27], [-9.12, -1.23, 18.27], [-7.8, -2.18, 30.86], [-6.32, -0.6, 31.03], [-7.34, 1.07, 29.99], [-1.88, -4.89, 28.94], [-5.56, -0.17, 28.89], [-7.79, -2.33, 26.91], [-6.39, -0.62, 26.9], [-7.35, 1.06, 25.88], [-1.86, -4.9, 24.89], [-5.5, -0.18, 24.84], [-7.75, -2.4, 22.89], [-6.4, -0.66, 22.86], [-7.33, 1.08, 21.81], [-1.84, -4.84, 20.81], [-8.99, -1.86, 20.84], [-5.97, 2.99, 30.86], [-8.15, -5.77, 31.03], [-9.17, -4.1, 29.99], [-3.71, -10.05, 28.94], [-7.39, -5.34, 28.89], [-5.96, 2.84, 26.91], [-8.22, -5.79, 26.9], [-9.18, -4.11, 25.88], [-3.71, -10.03, 24.86], [-7.32, -5.36, 24.83], [-5.87, 2.83, 22.8], [-8.13, -5.76, 22.78], [-9.26, -4.11, 21.96], [-3.66, -10.02, 20.89], [-7.27, 3.31, 20.8], [-4.15, -9.07, 30.86], [-9.98, -2.32, 31.03], [-3.69, -5.82, 29.99], [-5.54, -6.61, 28.94], [-9.22, -1.89, 28.89], [-4.14, -9.22, 26.91], [-2.74, -7.51, 26.9], [-3.7, -5.83, 25.88], [-5.5, -6.62, 24.89], [-9.17, -1.91, 24.85], [-4.23, -9.09, 22.8], [-2.72, -7.46, 22.83], [-3.63, -5.79, 21.76], [-5.53, -6.37, 20.68], [-5.28, -8.59, 20.29], [-5.97, -5.62, 30.86], [-4.5, -4.05, 31.03], [-5.51, -2.37, 29.99], [-7.36, -3.16, 28.94], [-3.74, -3.62, 28.89], [-5.96, -5.78, 26.91], [-4.57, -4.06, 26.9], [-5.52, -2.38, 25.88], [-7.34, -3.18, 24.89], [-3.68, -3.62, 24.85], [-5.87, -5.77, 22.88], [-4.55, -4.03, 22.85], [-5.56, -2.42, 21.72], [-7.16, -2.68, 20.0], [-7.05, -4.44, 21.3], [-2.32, -3.9, 30.86], [-8.15, 2.84, 31.03], [-1.86, -0.65, 29.99], [-3.71, -1.44, 28.94], [-7.39, 3.27, 28.89], [-2.31, -4.05, 26.91], [-0.91, -2.34, 26.9], [-1.87, -0.66, 25.88], [-3.68, -1.45, 24.89], [-7.31, 3.29, 24.81], [-2.24, -4.01, 22.92], [-0.88, -2.28, 22.81], [-1.89, -0.54, 21.67], [-3.7, -1.4, 20.76], [-3.55, -3.51, 20.9], [-4.15, -0.46, 30.86], [-2.67, 1.12, 31.03], [-7.34, -7.54, 29.99], [-5.54, 2.01, 28.94], [-5.56, -8.79, 28.89], [-4.14, -0.61, 26.91], [-2.74, 1.1, 26.9], [-7.35, -7.55, 25.88], [-5.51, 2.01, 24.85], [-5.53, -8.79, 24.83], [-4.07, -0.62, 22.88], [-2.76, 1.18, 22.79], [-7.28, -7.47, 21.57], [-5.52, 2.07, 20.7], [-5.41, -0.03, 20.92]], "largest_force_eV_per_A": 0.029}, "run_times": ["structure search with the learned potential PET-MAD and D3 (195 atoms): 350 s on 16 vCPUs (AMD EPYC).", "r²SCAN+rVV10 relaxation of a slab in our DFT code, 3 runs (90 to 195 atoms): 48 to 327 s each on 16 vCPUs (AMD EPYC).", "r²SCAN+rVV10 single point of a slab in our DFT code, 3 runs (90 to 195 atoms): 59 to 648 s each on 16 vCPUs (AMD EPYC, Intel Xeon)."]}